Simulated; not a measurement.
{"formula": "BiSb3Se6", "space_group": "P2_1/m", "property": "point defect", "of": {"defect": "Se vacancy", "site": ["Se", "2e", 0.5859, 0.25, 0.9066]}, "method": {"name": "DD-RSH-CAM supercell at one k-point, with the atoms held where r²SCAN+rVV10 left them after a search in PBEsol, and corrected for its size", "program": "VASP 6.6.1, with our DFT code for the band gap and the permittivities, and pydefect 0.10.1 for the correction", "known_error": "Seven anion vacancies' levels were 0.2 eV from measured ones on average."}, "notes": ["The remaining notes are on the crystal's structure and ground state.", "The ground state's band edges weren't searched for again with spin–orbit coupling, so its gap with that may be too wide. The ground state's two gaps alone don't show whether spin–orbit coupling has inverted the bands.", "Without spin–orbit coupling, the gap in r²SCAN+rVV10 of a compound of Pb, Bi or Po can be far wider than the real one, as it is in PbTe and Bi₂Te₃.", "With spin–orbit coupling a gap in r²SCAN+rVV10 is usually too narrow, unless the bands are inverted, so it needn't be nearer the real one than the gap without."], "caution": "Some of these results are doubtful; see the notes after them.", "structure": {"cell": {"a": 11.912, "b": 4.034, "c": 12.282, "beta": 105.68}, "sites": [["Bi", "2e", 0.1757, 0.25, 0.4963], ["Sb", "2e", 0.3521, 0.25, 0.9323], ["Sb", "2e", 0.5865, 0.25, 0.6448], ["Sb", "2e", 0.9426, 0.25, 0.1678], ["Se", "2e", 0.1313, 0.25, 0.9836], ["Se", "2e", 0.2521, 0.25, 0.2946], ["Se", "2e", 0.5859, 0.25, 0.9066], ["Se", "2e", 0.6128, 0.25, 0.4397], ["Se", "2e", 0.7589, 0.25, 0.2428], ["Se", "2e", 0.975, 0.25, 0.6204]], "relaxed_in": "r²SCAN+rVV10", "starting_structure": "a calculated one from the Alexandria database"}, "values": {"host_band_gap_eV": 0.76, "stable_charges": [2, 0], "further_charges_may_be_stable": true, "transition_levels": [{"charges": "+2/0", "above_valence_band_eV": 0.69, "below_conduction_band_eV": 0.07}]}, "ground_state": {"method": "r²SCAN+rVV10", "program": "our DFT code", "energy_above_hull_meV_per_atom": 23, "magnetic_order": "none"}, "notes_on_the_results": {"notes": ["Charges from +2 to 0 were calculated, in a supercell of 60 atoms whose images lie 11.9 Å apart. There, at one mean-value k-point, away from Γ, VASP relaxed nine defect structures with PBEsol, and then, with r²SCAN+rVV10, the best at each charge that the defect held. A relaxation stops, often at its first step in the second functional, once it is predicted to gain under 4 meV more in the first or 8 meV in the second, and that gain is counted. One that runs out of steps may have up to 50 meV left. The size correction (after Kumagai and Oba) uses a static permittivity of 31 to 135 by axis. Of three sites it is on the one that is lowest at a charge of +2, by 0.06 and 0.13 eV in PBEsol. Its other charges were started only there, and on another site its levels may differ. Of the six sites that Se has, only three were calculated.", "VASP then ran DD-RSH-CAM on three of the defect's structures and on the perfect cell, with the atoms held. Those are the states that were stable in r²SCAN or might become so, and the hybrid hasn't tested any other charge. The valence-band top is the perfect cell's highest level, moved by r²SCAN's step from its k-point to the true top, and the gap of 0.8 eV is DD-RSH-CAM's by our DFT code. These values leave out spin–orbit coupling, which narrows the ground state's gap by 0.24 eV. DD-RSH-CAM's share of exact exchange falls from 100% at short range to 6% at long range, which is the inverse of the crystal's electronic permittivity, and is half way between at 0.4 Å.", "As the Fermi level rises through the gap, the defect's charge seems to go from +2 to 0. (+2/0) lies 0.69 eV above the valence-band top and 0.07 eV below the conduction-band bottom. It takes more than one electron at once, but there the charge +1 lies 0.07 eV higher by a hydrogen-like estimate, so near that a negative U isn't shown. No negative state was found to be stable in the gap.", "Counting from the valence-band top, the study from r²SCAN+rVV10's energies, in HSE06's gap of 0.8 eV, has (+2/0) at 0.58 eV. That puts (+2/0) 0.25 eV below HSE06's conduction-band bottom.", "At a charge of +2, its 4 nearest Sb (at first 2.78 to 3.22 Å away) move about 0.1 Å inwards. At a charge of 0, its 4 nearest Sb (at first 2.78 to 3.22 Å away) move by 0.1 to 0.3 Å inwards.", "No run was made at a negative charge, since the search stops where PBEsol shows no level of the defect's own for more electrons, so such a state isn't ruled out.", "The study in r²SCAN has these doubts, which the hybrid hasn't tested. A separate search, for the crystal's doping limits, found this defect lower, with a formation energy at the valence-band top of 2.53 eV at a charge of −2, though perhaps on another site. So a stable charge or a level may be missing or wrong here."]}, "run_times": {"this_property": ["Our DFT code, r²SCAN DFPT permittivity and Born charges with their ground state (20 atoms, 48 k-points, 144-point k-mesh for the density and further k-points of its own for the field's response): 22 s on one H100 GPU.", "Our DFT code, RPA@r²SCAN dielectric matrix at one q-point with its ground state (20 atoms, 2 k-points, 2,370 empty bands, 100 eV screening cutoff): 98 s on 16 vCPUs (AMD EPYC).", "Our DFT code, DD-RSH-CAM single point (20 atoms, 36 k-points): 37 min on 32 vCPUs (Intel Xeon).", "Our DFT code, DD-RSH-CAM's screened stand-in single point with band energies (20 atoms, 36 k-points, bands at 8 k-points): 5.1 h on 32 vCPUs (Intel Xeon).", "Our DFT code, r²SCAN single point, 2 runs (20 atoms): 9 s (18 k-points) and 41 s (72 k-points) on 4 vCPUs.", "Our DFT code, r²SCAN single point with band energies, 2 runs (20 atoms, 48 k-points): 61 s (bands at 26 k-points) and 90 s (bands at 101 k-points) on 4 vCPUs (Intel Xeon 6975P-C).", "Our DFT code, r²SCAN single point with band energies (20 atoms, 48 k-points, bands at 53 k-points): 3 s on one H100 GPU.", "Our DFT code, HSE06 single point with band energies (20 atoms, 36 k-points, bands at 7 k-points): 2.4 h on 32 vCPUs (Intel Xeon).", "Our DFT code, r²SCAN single point with band energies (20 atoms, 36 k-points, bands at 4 k-points): 65 s on 4 vCPUs (Intel Xeon).", "Our DFT code, r²SCAN DFPT Γ-point phonons, permittivity and Born charges with their ground state (20 atoms, 48 k-points, 144-point k-mesh for the density and further k-points of its own for the field's response): 6.9 min on 16 vCPUs (AMD EPYC).", "Our DFT code, r²SCAN DFPT Γ-point phonons with their ground state (20 atoms, 180 k-points): 5.4 min on 16 vCPUs (AMD EPYC).", "pydefect, finite-size charge corrections, 10 runs: 2 to 5 s each on 4 vCPUs (Intel Xeon), summing to 29 s.", "Its runs, timed or not, include those on the perfect crystal, and the semilocal search for the defect's structures."]}}